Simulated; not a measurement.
{"formula": "SrY2Se4", "space_group": "Cmcm", "property": "band gap under pressure", "method": {"name": "r²SCAN+rVV10, from cells of slightly less and more volume with the shape and atoms relaxed, at 0 K", "program": "dft", "known_error": "In our tests of r²SCAN on nine mostly stiff crystals without moments, the gap's dE/d ln V was on average 1.0 eV from the measured one and its dE/dP 7 meV per GPa, though a soft crystal's error per GPa can be many times that."}, "notes": ["The remaining notes are on the crystal's structure and ground state.", "The gap in r²SCAN+rVV10 is typically 20 to 30% too narrow, by our tests."], "caution": "Some of these results are doubtful; see the notes after them.", "values": {"gap_slope_with_pressure_meV_per_GPa": -54.2, "gap_slope_with_log_volume_eV": 3.19, "least_direct_gap_slope_with_log_volume_eV": null, "hydrostatic_bulk_modulus_GPa": 58.8}, "structure": {"cell": {"a": 4.111, "b": 13.48, "c": 13.97}, "sites": [["Sr", "4c", 0, 0.1124, 0.25], ["Y", "8f", 0, 0.3655, 0.0687], ["Se", "4a", 0, 0, 0], ["Se", "4c", 0, 0.4478, 0.25], ["Se", "8f", 0, 0.2712, 0.616]], "relaxed_in": "r²SCAN+rVV10", "starting_structure": "a calculated one from the Alexandria database"}, "ground_state": {"method": "r²SCAN+rVV10", "program": "dft", "energy_above_hull_meV_per_atom": 13, "band_gap_eV": 1.34, "magnetic_order": "none"}, "notes_on_the_results": {"notes": ["With 2% less and more volume (steps of 0.02 in ln V), and the shape and atoms relaxed, the pressure changes by +1.23 and −1.13 GPa, which is a bulk modulus of 58.8 GPa. Each 1% of volume changes a by 0.29%, b by 0.33% and c by 0.38%.", "The r²SCAN+rVV10 gap changes by −65 meV when squeezed and by +62 meV when stretched, so dE/d ln V is 3.19 eV and dE/dP is −54.2 meV per GPa.", "The least direct gap changes by −53 meV when squeezed and by +37 meV when stretched. Those make no single slope. The squeezed side alone gives a dE/d ln V of 2.66 eV and the stretched side 1.84, and neither counts as a result.", "The remaining notes are on the crystal's structure and ground state.", "The crystal lies 13 meV per atom above another structure of this formula, one from the Materials Project in space group Pnma."]}, "run_times": {"this_property": ["r²SCAN+rVV10 relaxation in a fixed cell, 6 runs (14 atoms, 96 k-points): from 18 s (3 steps) to 36 s (4 steps) on 16 vCPUs (Intel Xeon), summing to 2.9 min.", "r²SCAN+rVV10 single point with band energies, 3 runs (14 atoms, 24 k-points): from 5 s (bands at 33 k-points) to 11 s (bands at 32 k-points) on 16 vCPUs, summing to 22 s.", "Together these used 51 vCPU-minutes."]}}